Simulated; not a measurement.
{"formula": "CdGe(PO4)2", "space_group": "C2/m", "property": "electric field gradients and quadrupole couplings", "method": {"name": "r²SCAN", "program": "dft", "known_error": "In our tests on 74 crystals, 83 quadrupole couplings of various elements lay typically 10% from the measured ones, and within 25% four times in five, though small ones can be far off."}, "notes": ["The gradients are for atoms at rest. Vzz is the tensor's principal value of largest size. A coupling is the size of eQVzz/h, for the isotope's tabulated quadrupole moment Q (Stone, IAEA, INDC(NDS)-0833, 2021). A site's number counts its element's sites in the structure's order.", "The remaining notes are on the crystal's structure and ground state.", "The gap in r²SCAN is typically 20 to 30% too narrow, by our tests."], "values": {"sites": {"Cd": {"Vzz_1e21_V_per_m2": -14.3, "asymmetry": 0.7}, "Ge": {"Vzz_1e21_V_per_m2": -5.2, "asymmetry": 0.36, "isotope": "73Ge", "quadrupole_coupling_size_MHz": 24.7, "highest_NQR_line_MHz": 4.07}, "P": {"Vzz_1e21_V_per_m2": -3.1, "asymmetry": 0.06}, "O1": {"Vzz_1e21_V_per_m2": 13.1, "asymmetry": 0.46, "Vzz_axis": "at 19° to its shortest bond (to P)", "isotope": "17O", "quadrupole_coupling_size_MHz": 8.1, "highest_NQR_line_MHz": 2.34}, "O2": {"Vzz_1e21_V_per_m2": 8.92, "asymmetry": 0.63, "Vzz_axis": "towards a neighbouring P", "isotope": "17O", "quadrupole_coupling_size_MHz": 5.52, "highest_NQR_line_MHz": 1.55}, "O3": {"Vzz_1e21_V_per_m2": 11.2, "asymmetry": 0.68, "Vzz_axis": "at 17° to its shortest bond (to P)", "isotope": "17O", "quadrupole_coupling_size_MHz": 6.94, "highest_NQR_line_MHz": 1.94}}}, "structure": {"cell": {"a": 7.776, "b": 5.146, "c": 6.833, "beta": 90.39}, "sites": [["Cd", "2a", 0, 0, 0], ["Ge", "2c", 0, 0, 0.5], ["P", "4i", 0.3528, 0, 0.28], ["O", "4i", 0.2309, 0, 0.4544], ["O", "4i", 0.2734, 0, 0.0797], ["O", "8j", 0.03, 0.2535, 0.7008]], "relaxed_in": "r²SCAN", "starting_structure": "a calculated one, made by putting other elements into a structure from the Materials Project or the Crystallography Open Database and relaxing it with the learned potential PET-OMat"}, "ground_state": {"method": "r²SCAN", "program": "dft", "energy_above_hull_meV_per_atom": 8, "magnetic_order": "none"}, "notes_on_the_results": {"notes": ["By Löwdin's projections, O1's p orbital along the axis of Vzz holds 1.49 electrons, and the two across it 1.81 each on average; O2's p orbital along the axis of Vzz holds 1.58 electrons, and the two across it 1.79 each on average; O3's p orbital along the axis of Vzz holds 1.51 electrons, and the two across it 1.81 each on average. These counts move charge from anions to cations, so they compare only between sites with like neighbours, and to about 0.03 electron. In our tests such counts followed large changes of a gradient, but not always those of about 10%."]}, "run_times": {"this_property": ["r²SCAN single point with electric field gradients (12 atoms, 288 k-points): 25 s on 4 vCPUs (Intel Xeon).", "r²SCAN single point (12 atoms, 288 k-points): 34 s on 4 vCPUs (Intel Xeon).", "Together these used 3.9 vCPU-minutes."]}}